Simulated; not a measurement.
{"material": "amorphous Pb₄₆Bi₃₉W₁₅ oxide", "nominal_atomic_percent": {"Bi": 15.63, "O": 59.92, "Pb": 18.44, "W": 6.01}, "how_its_cells_were_made": "The learned potential PET-MAD-S 1.6 cooled 6 melts of about 101 atoms (starting temperature 4000 to 4500 K) at 88 to 99 K/ps, with its pressure corrected to DFT's, to 45% of their starting temperature, and then to 300 K in a few ps. VASP, in r²SCAN+rVV10 without spin, then relaxed each glass's atoms and volume at 0 K. Springs kept the hot anions from pairing. So fast a quench leaves more disorder than a real glass has, and the composition may really crystallise or unmix.", "cell": "Number 3 of 6. One cell's values scatter about the glass's.", "atoms_in_the_cell": {"Bi": 16, "O": 61, "Pb": 19, "W": 6}, "structure": {"method": "A learned potential's quench, last relaxed in r²SCAN+rVV10 by our DFT code.", "cubic_cell_side_angstrom": 12.193, "positions_angstrom": {"Bi": [[4.03, 8.62, 4.95], [11.2, 0.77, 2.87], [11.19, 1.22, 6.87], [8.88, 11.55, 5.06], [3.46, 5.4, 10.83], [8.37, 2.99, 4.31], [0.91, 7.56, 3.44], [6.94, 9.89, 11.23], [3.18, 8.92, 10.97], [4.97, 7.24, 1.76], [9.9, 3.55, 10.73], [6.26, 10.07, 2.41], [9.64, 4.73, 6.96], [12.0, 6.62, 0.22], [1.37, 11.85, 9.62], [10.06, 8.12, 4.99]], "O": [[5.32, 5.19, 9.61], [8.73, 9.63, 2.88], [5.53, 4.97, 3.93], [6.18, 11.73, 9.86], [5.26, 4.52, 0.08], [9.18, 1.07, 3.59], [6.12, 11.26, 0.39], [6.57, 8.61, 0.92], [1.43, 2.2, 5.42], [6.05, 8.21, 3.62], [3.6, 3.07, 7.07], [2.47, 8.65, 6.51], [10.24, 5.27, 12.06], [2.49, 0.15, 7.88], [5.13, 9.1, 10.18], [1.24, 4.71, 0.25], [7.69, 7.53, 8.31], [3.24, 7.07, 3.63], [9.13, 10.65, 0.48], [11.3, 4.92, 9.61], [1.0, 1.9, 1.25], [10.27, 5.89, 5.16], [7.15, 1.26, 5.35], [7.7, 4.25, 6.32], [4.94, 6.92, 5.99], [7.15, 6.26, 11.29], [4.19, 9.29, 2.0], [9.47, 9.66, 6.58], [3.81, 7.14, 12.1], [10.09, 3.12, 5.57], [10.26, 1.18, 1.0], [1.13, 2.23, 8.1], [11.49, 6.06, 2.15], [10.33, 8.23, 0.58], [11.12, 8.69, 3.13], [1.22, 8.13, 1.42], [9.29, 0.41, 6.82], [1.83, 4.6, 9.24], [8.78, 1.01, 11.0], [8.34, 4.61, 9.68], [1.74, 9.55, 3.79], [5.74, 11.06, 5.19], [5.01, 1.36, 3.79], [7.89, 3.73, 0.14], [10.76, 2.76, 8.35], [11.93, 8.41, 5.81], [0.17, 4.68, 7.04], [3.46, 11.56, 10.37], [3.25, 3.53, 3.02], [1.6, 9.77, 9.3], [8.69, 10.69, 9.16], [11.41, 10.96, 1.78], [3.45, 0.63, 5.59], [0.15, 2.6, 10.72], [11.7, 11.77, 8.25], [6.37, 2.87, 10.21], [2.95, 7.25, 9.63], [10.93, 11.49, 4.57], [2.92, 2.63, 11.43], [9.85, 3.78, 2.85], [5.37, 0.87, 7.26]], "Pb": [[6.85, 6.45, 4.94], [8.93, 6.84, 10.06], [4.51, 10.98, 8.42], [4.96, 0.7, 11.39], [10.55, 11.99, 11.48], [11.63, 4.45, 4.01], [0.9, 10.33, 5.72], [10.64, 9.85, 8.53], [9.15, 5.6, 1.75], [6.01, 3.42, 7.94], [7.49, 9.61, 7.58], [7.89, 0.7, 8.95], [3.47, 5.09, 4.84], [1.26, 7.74, 8.07], [5.34, 7.22, 8.45], [5.35, 3.36, 2.4], [2.1, 10.18, 1.71], [8.03, 1.27, 0.89], [2.63, 1.49, 3.38]], "W": [[1.31, 2.95, 12.05], [10.12, 9.62, 1.73], [2.49, 1.74, 6.8], [5.48, 0.58, 5.43], [6.68, 4.47, 11.15], [0.31, 3.93, 8.61]]}}, "density": {"method": "The volume that VASP's r²SCAN+rVV10 gave after the learned potential's quench.", "known_error": "It was 4% from the measured density (root mean square) in 45 oxide glasses and dense films.", "g_per_cm3": 8.57}, "thermal_conductivity": {"method": "Calculated by the harmonic theory of Allen and Feldman, in r²SCAN+rVV10 without spin, by our plane-wave PAW DFT code. That relaxed the cell's atoms again at its volume, to 0.003 eV/Å, and found its force constants by perturbation theory, at 500 eV and Γ. They were interpolated to 4×4×4 wavevectors, with the long-ranged forces of the Born charges. A mode's diffusivity sums its couplings to the others by the heat flux, and we gave that sum's delta function a Gaussian's standard deviation of 0.69 meV, which is four spacings of the lower half of the modes. The modes have Bose–Einstein statistics, and the structure is frozen at every temperature. Anharmonicity, the long free paths of sound waves, any electrons' heat and a film's interfaces are left out.", "known_error": "It usually reads low, and it failed its check on films. For about 55 bulk oxide glasses at room temperature, it gave a median 0.8 of the measured value, and 0.65 to 1.1 for eight in ten. About a quarter of those were measured as diffusivities, which we multiplied by our own heat capacities. For 19 oxide and nitride films the median was 0.8 too, but that range was 0.5 to 1.6, and it predicted the changes between one laboratory's films no better than assuming none. In–Zn and In–Ga–Zn oxides read 0.45 to 0.75, and no oxide of Hf or Zr could be checked. Other temperatures are nearly unchecked, and the cold values can be much lower still, as Si₃N₄'s was at 100 K.", "cautions": ["Some of these results are doubtful; see the notes after them."], "at_300_k_w_per_m_k": 0.409, "along_x_y_and_z_at_300_k_w_per_m_k": [0.441, 0.395, 0.39], "by_temperature_w_per_m_k": {"100 K": 0.243, "150 K": 0.308, "200 K": 0.355, "250 K": 0.387, "300 K": 0.409, "400 K": 0.435, "500 K": 0.449, "600 K": 0.457}, "notes_on_the_results": {"cautions": ["In this cell, some interpolated modes away from Γ are imaginary, and are left out."]}}, "dielectric_response": {"method": "Perturbation theory in r²SCAN+rVV10 by our DFT code, on a shifted 2×2×2 mesh, with the ions' part from the harmonic modes at Γ. One soft mode can dominate that part in a cell.", "known_error": "These weren't themselves checked against measurements. In 356 oxide cells both constants were a median 2% above those of a method in VASP, whose static constant erred by about 25% against measured oxides. That one was 1.6 to 1.8 times too high for five of nine films with much La or Zr, and only 0.4 to 0.6 of the four highest measured constants, those of Nb₂O₅, SrTa₂O₆, LaLuO₃ and a bismuth borate.", "electronic_dielectric_constant": 5.28, "static_dielectric_constant": 26.1, "mean_born_charges_e": {"Bi": 4.05, "O": -2.53, "Pb": 2.9, "W": 5.79}}, "run_times": ["r²SCAN+rVV10 relaxation, perturbation theory with a field and Allen–Feldman sums in our DFT code (102 atoms): 1,003 s on 16 vCPUs (AMD EPYC)."]}